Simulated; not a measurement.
{"material": "amorphous Si₆₈Y₂₄Sr₈ oxide", "family": "silicate glasses and oxynitrides", "design": {"base": "Si", "second": "Y", "second_percent": 24, "third": "Sr", "third_percent": 8, "fourth": null, "fourth_percent": 0, "nitrogen": 0}, "nominal_atomic_percent": {"O": 64.29, "Si": 24.29, "Sr": 2.86, "Y": 8.57}, "method": "One cell of this glass, which learned potentials quenched from the melt and DFT then relaxed. One cell's values scatter about the glass's. Springs kept the hot anions from pairing. So fast a quench leaves more disorder than a real glass has, and the composition may really crystallise or unmix. VASP then calculated the cells in r²SCAN+rVV10 at one k-point, without spin. A cell counts as relaxed if no force is over 0.15 eV/Å. A learned potential proposes how the ions follow a strain or a field, and directions in which it slides are pinned. That can leave one cell's modulus a fifth too high. The moduli are Voigt's averages, an upper bound. Neighbours are counted within 1.32 times the cation's usual distance to its three nearest anions, and their means are over the cations. The mean bond length averages each kind of bond's median. The formation energy is from the elements' crystals and molecules, whose runs had their own cutoff and k-meshes, with no correction. The electrons' responses are plain r²SCAN's. The spectrum is of independent electrons on a finer mesh, with the empty bands raised by HSE06's shift. Tauc's line is fitted where α is 30,000 to 200,000 per cm, and no gap is given where it ends well below the cells' lowest transitions. The index is at 633 nm, from ε∞ in a finite field, with that spectrum's dispersion.", "check_against_measurements": {"summary": "Against measurements on dense films and bulk glasses of oxides and oxynitrides, this method's mean error, and its root-mean-square error in a change, were: density 1% low and 5% (45 cases); Young's modulus 18% low and 21% (29 cases); index 1% high and 3% (34 cases); dielectric constant κ 3% low and 37% (76 cases); Tauc gap 13% low and 23% (31 cases, and 1 with no value). Over amorphous materials of all sorts, they were 1% high and 2% for 50 bond lengths, and 1% high and 13% for 53 coordination numbers. No formation energy or thermal conductivity was compared.", "properties": {"density": {"bar": "met", "least_change_taken_as_resolved": "12%"}, "Young's modulus": {"bar": "missed, with an error in a change of 21% (23% among films), against a bar of 11% and 64% for predicting no change", "least_change_taken_as_resolved": "26%"}, "refractive index": {"bar": "missed, with an error in a change of 4.1% among films, against a bar of 3.5% and 19% for predicting no change", "least_change_taken_as_resolved": "7%"}, "dielectric constant κ": {"bar": "missed, with an error in a change of 37% (45% among films), against a bar of 15% and 90% for predicting no change", "least_change_taken_as_resolved": "45%"}, "Tauc gap": {"bar": "missed, with an error in a change of 23%, against a bar of 9% and 39% for predicting no change", "least_change_taken_as_resolved": "26%"}, "mean bond length": {"bar": "missed, with an error in a change of 2.7% among films, against a bar of 2% and 22% for predicting no change", "least_change_taken_as_resolved": "4%"}, "mean coordination number": {"bar": "missed, with an error in a change of 13% (15% among films), against a bar of 10% and 69% for predicting no change", "least_change_taken_as_resolved": "17%"}}}, "atoms_in_the_cell": {"O": 63, "Si": 24, "Sr": 3, "Y": 8}, "density_g_per_cm3": 3.275, "youngs_modulus_gpa": 78.255, "mean_coordination": 4.886, "mean_bond_length_angstrom": 1.986, "formation_energy_ev_per_atom": -3.22, "static_dielectric_constant": 8.112, "refractive_index": 1.637, "tauc_gap_ev": 6.618, "bulk_modulus_gpa": 58.937, "shear_modulus_gpa": 30.599, "electronic_dielectric_constant": 2.639, "hse06_gap_between_levels_at_gamma_ev": 6.125, "failures": [], "structure_from_the_learned_potential": {"cubic_cell_side_angstrom": 11.075, "positions_angstrom": {"O": [[9.118, 4.918, 9.42], [0.724, 5.998, 9.667], [10.902, 9.174, 6.726], [7.467, 1.705, 0.814], [2.64, 9.597, 0.774], [10.314, 8.528, 10.729], [9.13, 1.771, 5.523], [2.921, 8.231, 9.674], [7.11, 3.262, 9.25], [10.196, 2.402, 9.923], [5.95, 2.221, 2.851], [3.48, 4.334, 7.122], [0.744, 4.042, 5.75], [4.321, 9.486, 7.808], [10.891, 4.656, 0.65], [7.166, 5.026, 0.73], [2.559, 1.82, 7.342], [9.361, 10.898, 9.924], [6.993, 3.477, 5.309], [8.043, 8.773, 3.258], [4.647, 2.553, 8.643], [9.432, 5.104, 4.962], [4.787, 5.303, 2.069], [8.63, 3.269, 2.399], [0.944, 7.21, 0.971], [10.511, 0.477, 3.591], [4.164, 6.809, 7.737], [2.105, 3.437, 9.26], [1.589, 1.777, 4.867], [0.508, 3.572, 3.126], [4.183, 1.287, 5.366], [2.38, 5.187, 0.806], [3.693, 0.923, 0.68], [6.943, 1.689, 7.157], [1.501, 0.517, 2.041], [9.641, 7.062, 1.894], [0.457, 6.274, 4.38], [10.768, 5.932, 7.122], [2.734, 6.724, 3.052], [2.65, 6.332, 5.678], [2.957, 3.852, 4.044], [6.477, 7.429, 1.637], [7.927, 0.844, 3.405], [1.665, 8.557, 4.755], [6.158, 10.083, 2.121], [5.127, 5.608, 5.507], [8.587, 8.628, 8.925], [7.066, 5.532, 7.696], [3.672, 10.627, 3.041], [10.899, 9.491, 1.984], [1.97, 8.309, 7.411], [3.954, 7.304, 0.786], [7.95, 9.35, 0.501], [4.959, 9.52, 10.627], [8.89, 10.28, 5.223], [6.94, 5.434, 3.365], [7.999, 7.868, 5.825], [0.955, 0.516, 10.076], [2.101, 10.681, 6.204], [10.327, 0.908, 0.99], [8.816, 3.559, 7.299], [6.171, 0.63, 9.33], [6.382, 9.768, 5.193]], "Si": [[2.945, 10.916, 1.681], [7.821, 9.105, 4.838], [3.905, 5.773, 6.519], [10.659, 8.071, 1.225], [3.406, 6.129, 1.705], [7.96, 2.625, 6.237], [1.934, 7.0, 4.415], [7.521, 2.093, 2.397], [6.431, 5.826, 1.884], [9.165, 0.569, 4.445], [3.446, 8.21, 8.124], [3.696, 8.648, 11.047], [6.204, 2.036, 8.585], [7.952, 4.467, 8.41], [3.194, 3.118, 8.123], [1.472, 3.326, 4.389], [7.171, 8.855, 1.892], [1.327, 9.258, 6.202], [10.528, 0.871, 10.396], [10.872, 5.372, 5.616], [0.916, 5.782, 0.184], [8.957, 9.362, 10.295], [11.044, 0.015, 2.151], [2.669, 1.096, 5.849]], "Sr": [[6.68, 9.662, 7.692], [1.627, 2.728, 0.843], [3.093, 0.077, 9.23]], "Y": [[5.436, 0.174, 3.974], [5.099, 3.903, 4.051], [5.827, 0.264, 0.38], [8.597, 3.546, 0.089], [7.374, 5.828, 5.552], [10.686, 7.765, 8.347], [9.908, 5.049, 2.784], [0.018, 4.125, 8.619]]}}, "structure_relaxed_by_dft": {"cubic_cell_side_angstrom": 11.043, "positions_angstrom": {"O": [[9.088, 4.922, 9.415], [0.704, 6.002, 9.706], [10.919, 9.269, 6.774], [7.403, 1.683, 0.826], [2.655, 9.513, 0.758], [10.328, 8.591, 10.691], [9.088, 1.799, 5.476], [2.925, 8.099, 9.639], [7.146, 3.207, 9.252], [10.249, 2.418, 9.821], [5.867, 2.223, 2.889], [3.666, 4.178, 6.793], [0.708, 4.074, 5.814], [4.32, 9.39, 7.775], [10.863, 4.65, 0.745], [7.178, 4.942, 0.736], [2.672, 1.762, 7.31], [9.298, 10.933, 9.887], [6.927, 3.49, 5.289], [8.006, 8.728, 3.276], [4.687, 2.617, 8.612], [9.36, 5.12, 5.019], [4.861, 5.284, 2.189], [8.56, 3.227, 2.414], [0.932, 7.205, 1.031], [10.445, 0.558, 3.516], [4.134, 6.695, 7.673], [2.159, 3.611, 9.017], [1.45, 1.766, 4.953], [0.222, 3.532, 3.25], [4.113, 1.469, 5.172], [2.394, 5.177, 0.873], [3.78, 0.829, 0.76], [6.923, 1.7, 7.116], [1.528, 0.489, 2.043], [9.53, 7.112, 1.809], [0.409, 6.273, 4.347], [10.748, 6.01, 7.118], [2.757, 6.717, 3.067], [2.575, 6.263, 5.653], [2.732, 3.747, 3.843], [6.484, 7.387, 1.552], [7.835, 0.822, 3.408], [1.631, 8.534, 4.737], [6.103, 9.99, 2.128], [5.08, 5.661, 5.291], [8.572, 8.617, 8.921], [6.976, 5.475, 7.68], [3.601, 10.466, 3.113], [10.843, 9.494, 1.996], [1.979, 8.255, 7.364], [3.989, 7.232, 0.794], [7.934, 9.39, 0.517], [4.968, 9.418, 10.551], [8.925, 10.252, 5.181], [7.269, 5.586, 3.295], [7.978, 7.861, 5.863], [0.953, 0.375, 9.906], [2.23, 10.622, 6.126], [10.376, 0.966, 0.92], [8.785, 3.58, 7.274], [6.111, 0.599, 9.259], [6.394, 9.779, 5.215]], "Si": [[2.962, 10.805, 1.71], [7.828, 9.088, 4.854], [3.911, 5.747, 6.383], [10.622, 8.086, 1.213], [3.474, 6.083, 1.763], [7.932, 2.654, 6.207], [1.894, 6.98, 4.387], [7.429, 2.091, 2.406], [6.493, 5.791, 1.894], [9.121, 0.592, 4.406], [3.44, 8.114, 8.089], [3.705, 8.553, 10.999], [6.212, 2.03, 8.558], [7.921, 4.465, 8.413], [3.269, 3.138, 7.983], [1.278, 3.3, 4.425], [7.167, 8.794, 1.891], [1.356, 9.253, 6.184], [10.554, 0.882, 10.284], [10.809, 5.415, 5.623], [0.912, 5.771, 0.253], [8.943, 9.389, 10.27], [11.015, 0.045, 2.111], [2.653, 1.11, 5.796]], "Sr": [[6.67, 9.575, 7.699], [1.587, 2.848, 1.268], [3.15, 0.075, 9.219]], "Y": [[5.4, 0.109, 3.932], [4.85, 3.612, 4.275], [5.878, 0.174, 0.343], [8.641, 3.482, 0.099], [7.299, 5.828, 5.524], [10.695, 7.807, 8.362], [9.611, 5.132, 2.816], [0.048, 4.163, 8.569]]}}, "run_times": ["melt and quench on the learned potential PET-MAD-S 1.6 (with VASP's single points, to correct its pressure), 6 runs (98 to 101 atoms): 3,985 to 6,358 s each on 4 vCPUs (AMD EPYC, Intel Xeon).", "r²SCAN+rVV10 relaxation in VASP, 6 runs (98 to 101 atoms): 457 to 1,000 s each on 16 vCPUs (AMD EPYC).", "r²SCAN response to a field in VASP, 4 runs (98 to 101 atoms): 1,630 to 2,625 s each on 16 vCPUs (AMD EPYC).", "r²SCAN+rVV10 force constants in VASP, 4 runs (98 to 101 atoms): 427 to 817 s each on 16 vCPUs (AMD EPYC, Intel Xeon).", "r²SCAN+rVV10 elastic constants in VASP, 6 runs (98 to 101 atoms): 769 to 1,389 s each on 16 vCPUs (AMD EPYC, Intel Xeon).", "HSE06 levels in VASP, 4 runs (98 to 101 atoms): 196 to 261 s each on 16 vCPUs (AMD EPYC, Intel Xeon).", "r²SCAN optical spectrum in VASP, 4 runs (98 to 101 atoms): 374 to 910 s each on 16 vCPUs (AMD EPYC, Intel Xeon)."]}